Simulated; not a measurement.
{"formula": "Ca2NiCoN2", "space_group": "P4_2/mnm", "property": "orbital make-up of the electronic states", "method": {"name": "r²SCAN, with Löwdin's projections of the states", "program": "our DFT code", "known_error": "In our tests on 61 crystals, our DFT code and VASP agreed within 0.05 eV on a centre and 1 point on a share nine times in ten, but another choice of orbitals often changes a share by 10 to 60% of itself, and typically moves a centre by 0.1 eV, or by 0.3 for an early metal's d and 0.7 for a metal's p."}, "notes": ["Our DFT code projects the states on free atoms' orbitals, made orthogonal by Löwdin's method, and our own script averages over energy, so counts and shares are approximate.", "A shell's centre is the mean energy of the middle 80% of its filled states, over all its element's atoms, and its marks are the means around their 10% and 90% points. Its count includes its share of the bonds, so a formally empty shell has one too.", "What a shell has below the lowest energy that is counted, as in the 2s bands of N, O and F, is left out, so its count can be short.", "Energies are from the Fermi level, and states are counted down to −12 eV. A shell may have gaps between its marks, so its centre is a mean and needn't be a level. Weight in a distant band can pull a mark far out, and the centre too.", "Densities of states are of both spins, and are converged to about 5%, except beside narrow peaks and in dips. Those at the Fermi level are averaged over about 0.1 eV, so beside a steep edge they take in its tail.", "The rest of the states lies in shells that aren't named, such as most elements' outer s, or in no orbital, as between the atoms. Most metals' empty p shells aren't projected on, so their neighbours' counts and shares take in part of that weight.", "The empty d shell of Ca is projected on for the shares, and not for the counts.", "The d shell of Ca is wide enough to take in part of the neighbours' states, so its weight at the Fermi level can be too high.", "The remaining notes are on the crystal's structure and ground state.", "r²SCAN can give a metal moments that are too large, or that the real one lacks, and can choose the wrong order."], "caution": "The crystal's structure or ground state is in some doubt; see the notes after the results.", "values": {"filled_shells": {"Ni 3d": {"electrons_per_atom": 8.7, "centre_eV": -2.06, "lower_mark_eV": -4.5, "upper_mark_eV": -0.9}, "Co 3d": {"electrons_per_atom": 7.7, "centre_eV": -2.14, "lower_mark_eV": -5.1, "upper_mark_eV": -0.7}, "N 2p": {"electrons_per_atom": 4.5, "centre_eV": -4.24, "lower_mark_eV": -6.1, "upper_mark_eV": -1.8}}, "states_at_the_fermi_level_per_eV_per_atom": 0.23, "mean_states_per_eV_per_atom_in_ranges_from_the_fermi_level": {"−1.5 to 0 eV": 0.71, "−0.3 to 0 eV": 0.24, "0 to 0.3 eV": 0.31, "0 to 1.5 eV": 0.35}, "shares_at_the_fermi_level_percent": {"Ni 3d": 44, "N 2p": 28, "Co 3d": 13, "Ca 3d": 10, "the rest": 4}, "states_at_the_fermi_level_per_eV_per_atom_of_its_element": {"Ca 3d": 0.069, "Ni 3d": 0.62, "Co 3d": 0.19, "N 2p": 0.2}}, "structure": {"cell": {"a": 5.002, "c": 7.053}, "sites": [["Ca", "4d", 0, 0.5, 0.25], ["Ni", "2a", 0, 0, 0], ["Co", "2b", 0, 0, 0.5], ["N", "4f", 0.2528, 0.2528, 0]], "relaxed_in": "r²SCAN", "starting_structure": "a calculated one, made by putting other elements into a structure from the Materials Project or the Crystallography Open Database and relaxing it with the learned potential PET-OMat"}, "ground_state": {"method": "r²SCAN", "program": "our DFT code", "energy_above_hull_meV_per_atom": 9, "magnetic_order": "ferrimagnetic"}, "notes_on_the_results": {"notes": ["Within 1.5 eV of the Fermi level the density of states, per eV and atom and averaged over about 0.1 eV, is highest (1.70) at the lower end of that range. Within 1.5 eV of the Fermi level it is lowest (0.23) at −0.10 eV.", "The remaining notes are on the crystal's structure and ground state.", "Without a U, r²SCAN may turn an insulating nitride with moments into a metal: in our tests HSE06 opened a gap of over 0.3 eV in 12 of 40 such metals."]}, "run_times": {"this_property": ["Our DFT code, r²SCAN single point with density of states, 2 runs (12 atoms, 245 k-points, 1,690-point k-mesh for the density of states, spin-polarised): 40 to 42 s each on 16 vCPUs (AMD EPYC).", "Of these, the runs added for the analysis of the shells (methods run: r²SCAN) used 11 vCPU-minutes.", "Of these, the runs added for the analysis of the Fermi level (methods run: r²SCAN) used 11 vCPU-minutes.", "A calculation may also rest on runs that weren't added for it."]}}